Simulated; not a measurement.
{"series": "The ions of ReOClₙ, in the gas", "what_changes": "the number of Cl ligands, n", "about": "These values are gathered from the members' own records, and the series may have further members that aren't given here. A pair of members is compared in the methods that have both. The methods disagree on it if two put it in opposite orders, each by more than any stated margin, and it's otherwise too close to tell if one is within that margin. Signs are counted likewise. A percentage is null where the mean size is within the margin. Agreement between methods doesn't show that they're right.", "quantities": [{"quantity": "the vertical ionisation energy, in eV", "methods_and_checks": ["Single points in PySCF, in a triple-zeta basis with diffuse functions (quadruple zeta for CCSD(T)), on ωB97X-D3(BJ) structures, with a shared spin–orbit shift and, unless the value is vertical, zero-point energy. A member may never have been made. The check that follows covers only the members that are marked as within it. On 24 measured vertical ionisation energies of transition metals' compounds (d⁰ and d¹⁰ halides and oxides, metallocenes and two carbonyls), ωB97M-V is off by a mean of 0.22 eV (2.3%), which passes the limit of 5% that was set beforehand, as do its trends."], "members": [{"member": "ReO", "note": "It's within the check. The methods disagree on the spin of ReO: the doublet is lower in r²SCAN-D4, by up to 0.04 eV. The relaxed ReO is taken as the quartet in every method. The methods disagree on the spin of ReO: the sextet is lower in PBE0-D3(BJ) and r²SCAN-D4, by up to 0.15 eV. The relaxed ReO is taken as the quartet in every method. Its own record has more doubts."}, {"member": "ReOCl", "ωB97M-V": 9.14, "PBE0-D3(BJ)": 8.93, "r²SCAN-D4": 8.87, "B2GP-PLYP-D3(BJ)": 9.12, "CCSD(T)": 8.97}, {"member": "ReOCl2", "ωB97M-V": 9.24, "PBE0-D3(BJ)": 9.01, "r²SCAN-D4": 8.89, "B2GP-PLYP-D3(BJ)": 9.16, "CCSD(T)": 9.12}, {"member": "ReOCl3", "ωB97M-V": 9.25, "PBE0-D3(BJ)": 9.04, "r²SCAN-D4": 8.75, "B2GP-PLYP-D3(BJ)": 8.76, "CCSD(T)": 8.97}]}, {"quantity": "the adiabatic ionisation energy, in eV", "methods_and_checks": ["Single points in PySCF, in a triple-zeta basis with diffuse functions (quadruple zeta for CCSD(T)), on ωB97X-D3(BJ) structures, with a shared spin–orbit shift and, unless the value is vertical, zero-point energy. A member may never have been made. Each ion has the lowest form that any start reached. Other isomers weren't searched for, and may lie lower. The check that follows covers only the members that are marked as within it. On 23 measured adiabatic ionisation energies of transition metals' compounds (small oxides, carbonyls, Cp compounds and three monofluorides), ωB97M-V is off by a mean of 0.22 eV (2.9%), which passes the limit of 5% that was set beforehand, as do its trends."], "members": [{"member": "ReO", "note": "The methods disagree on the spin of ReO: the doublet is lower in r²SCAN-D4, by up to 0.04 eV. The relaxed ReO is taken as the quartet in every method. The methods disagree on the spin of ReO: the sextet is lower in PBE0-D3(BJ) and r²SCAN-D4, by up to 0.15 eV. The relaxed ReO is taken as the quartet in every method. Its own record has more doubts.", "PBE0-D3(BJ)": 8.23, "B2GP-PLYP-D3(BJ)": 8.66}, {"member": "ReOCl", "ωB97M-V": 9.1, "PBE0-D3(BJ)": 8.89, "r²SCAN-D4": 8.84, "B2GP-PLYP-D3(BJ)": 9.06, "CCSD(T)": 8.97}, {"member": "ReOCl2", "note": "The methods disagree on the spin of ReOCl2⁺: the singlet is lower in B2GP-PLYP-D3(BJ), by up to 0.06 eV. The relaxed ReOCl2⁺ is taken as the triplet in every method.", "ωB97M-V": 9.18, "PBE0-D3(BJ)": 8.95, "r²SCAN-D4": 8.84, "B2GP-PLYP-D3(BJ)": 9.1, "CCSD(T)": 9.09}, {"member": "ReOCl3", "ωB97M-V": 9.02, "PBE0-D3(BJ)": 8.82, "r²SCAN-D4": 8.6, "B2GP-PLYP-D3(BJ)": 8.65, "CCSD(T)": 8.85}]}, {"quantity": "the adiabatic electron affinity, in eV", "methods_and_checks": ["Single points in PySCF, in a triple-zeta basis with diffuse functions (quadruple zeta for CCSD(T)), on ωB97X-D3(BJ) structures, with a shared spin–orbit shift and, unless the value is vertical, zero-point energy. A member may never have been made. Each ion has the lowest form that any start reached. Other isomers weren't searched for, and may lie lower. The check that follows covers only the members that are marked as within it. On 36 measured adiabatic electron affinities of transition metals' compounds (mostly oxides and carbonyls, with only two halides), ωB97M-V is off by a mean of 0.20 eV (9.8%), which passes the limit of 12% that was set beforehand, as do its trends."], "members": [{"member": "ReO", "note": "The methods disagree on the spin of ReO: the doublet is lower in r²SCAN-D4, by up to 0.04 eV. The relaxed ReO is taken as the quartet in every method. The methods disagree on the spin of ReO: the sextet is lower in PBE0-D3(BJ) and r²SCAN-D4, by up to 0.15 eV. The relaxed ReO is taken as the quartet in every method. Its own record has more doubts."}, {"member": "ReOCl", "ωB97M-V": 2.13, "PBE0-D3(BJ)": 1.99, "r²SCAN-D4": 1.94, "B2GP-PLYP-D3(BJ)": 2.14, "CCSD(T)": 2.22}, {"member": "ReOCl2", "ωB97M-V": 1.97, "PBE0-D3(BJ)": 1.86, "r²SCAN-D4": 1.73, "B2GP-PLYP-D3(BJ)": 1.91, "CCSD(T)": 2.02}, {"member": "ReOCl3", "ωB97M-V": 2.8, "PBE0-D3(BJ)": 2.53, "r²SCAN-D4": 2.36, "B2GP-PLYP-D3(BJ)": 2.55, "CCSD(T)": 2.69}]}, {"quantity": "the peak of the total cross section for ionisation by electrons, in Å²", "methods_and_checks": ["The binary-encounter-Bethe (BEB) model, on PySCF's Hartree–Fock orbitals with its threshold moved to DFT's ionisation energy, or on G₀W₀'s levels from ωB97X-D3(BJ). Both have core potentials beyond Ne. On 1 measured peak cross section of a transition metal's compound, BEB on Hartree–Fock's levels is off by 0.30 Å² (2.0%), but that is too few to judge."], "members": [{"member": "ReO", "note": "The methods disagree on the spin of ReO: the doublet is lower in r²SCAN-D4, by up to 0.04 eV. The relaxed ReO is taken as the quartet in every method. The methods disagree on the spin of ReO: the sextet is lower in PBE0-D3(BJ) and r²SCAN-D4, by up to 0.15 eV. The relaxed ReO is taken as the quartet in every method. Its own record has more doubts.", "BEB on Hartree–Fock's levels": 6.34, "BEB on G₀W₀'s levels": 7.79}, {"member": "ReOCl", "BEB on Hartree–Fock's levels": 8.9, "BEB on G₀W₀'s levels": 10.5}, {"member": "ReOCl2", "BEB on Hartree–Fock's levels": 11.2, "BEB on G₀W₀'s levels": 13.2}, {"member": "ReOCl3", "BEB on Hartree–Fock's levels": 13.9, "BEB on G₀W₀'s levels": 16.2}], "agreement": {"BEB on G₀W₀'s levels against BEB on Hartree–Fock's levels": {"on_each_member's_sign": {"agree": 4, "disagree": 0}, "on_each_pair's_order": {"agree": 6, "disagree": 0}, "mean_difference": 1.84, "mean_absolute_difference_as_percent_of_the_mean_size": 18.2, "mean_absolute_difference_in_changes_between_members_as_percent_of_their_mean_size": 11.8}}}, {"quantity": "the mean static electronic polarisability, in Å³", "methods_and_checks": ["ωB97M-V without its VV10 term, in PySCF, with all electrons in x2c-TZVPPall and diffuse functions. The polarisability is the electronic part alone, from the dipole in small static fields. The check that follows covers only the members that are marked as within it. On 16 measured polarisabilities (of hydrides, halides, three metallocenes and OsO4), ωB97M-V is off by a mean of 0.31 Å³ (3.6%), which passes the limit of 6% that was set beforehand, as do its trends."], "members": [{"member": "ReO", "note": "The methods disagree on the spin of ReO: the doublet is lower in r²SCAN-D4, by up to 0.04 eV. The relaxed ReO is taken as the quartet in every method. The methods disagree on the spin of ReO: the sextet is lower in PBE0-D3(BJ) and r²SCAN-D4, by up to 0.15 eV. The relaxed ReO is taken as the quartet in every method. Its own record has more doubts.", "ωB97M-V": 8.49}, {"member": "ReOCl", "ωB97M-V": 9.12}, {"member": "ReOCl2", "ωB97M-V": 10.5}, {"member": "ReOCl3", "ωB97M-V": 12.7}]}]}